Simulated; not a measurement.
{"formula": "ScAmSe3", "space_group": "Cmcm", "property": "Bader charges", "method": {"name": "r²SCAN, with Bader's analysis of the density", "program": "our DFT code", "known_error": "In our tests on over 100 crystals, our DFT code's and VASP's mean charges of an element differed by 0.01 e in the median, and by about 0.3 e at most, in perchlorates, where our DFT code's match a calculation with all the electrons."}, "notes": ["A Bader charge is not an oxidation state: in a salt it's usually smaller, and in an alloy it also counts how the atoms share the space.", "Our own script averages the atoms' charges, and gives any maximum of the density on a bond between two like atoms of a non-metal or metalloid to those atoms.", "Electrons between the atoms, as in an electride, count as an atom's unless the density has a maximum there.", "The values leave out spin–orbit coupling.", "The remaining notes are on the crystal's structure and ground state.", "Nearly all the compounds of Am from which the hull is built are copies of like elements' compounds, so a missing competing phase is likelier than usual.", "A partly filled 5f shell has several states in r²SCAN, and a calculation can end in one that is up to 0.1 eV per atom above the lowest, with another gap and another ranking of the magnetic orders. In our tests against measurement, r²SCAN bound trivalent americium too weakly, by about 0.8 eV for each Am atom, and tetravalent by 0.4. So it can make americium divalent where it really isn't.", "The ground state's moments on americium are the spins alone, without the orbital moments that spin–orbit coupling brings. In trivalent americium, the usual kind, the orbital moment cancels the spin, so americium may really have no moment.", "r²SCAN puts the filled 5f levels of americium too high and the empty ones too low, which can close a gap, and then makes its magnetic order unreliable.", "r²SCAN can give a metal moments that are too large, or that the real one lacks, and can choose the wrong order."], "caution": "The crystal's structure or ground state is in some doubt; see the notes after the results.", "values": {"mean_charges_e": {"Sc": 1.8, "Am": 1.65, "Se": -1.15}, "mean_basin_volumes_Å3": {"Sc": 10.7, "Am": 21.0, "Se": 30.2}}, "structure": {"cell": {"a": 3.952, "b": 12.778, "c": 9.688}, "sites": [["Sc", "4a", 0, 0, 0], ["Am", "4c", 0, 0.2526, 0.25], ["Se", "4c", 0, 0.9196, 0.25], ["Se", "8f", 0, 0.3602, 0.5594]], "relaxed_in": "r²SCAN", "starting_structure": "a guess, made by putting other elements into another crystal's structure, with its cell estimated from like compounds, by learned potentials and a fit to DFT's volumes"}, "ground_state": {"method": "r²SCAN", "program": "our DFT code", "energy_above_hull_meV_per_atom": 38, "magnetic_order": "ferromagnetic"}, "notes_on_the_results": {"notes": ["The remaining notes are on the crystal's structure and ground state.", "Spin–orbit coupling takes the ground state's density of states at the Fermi level from 0.56 to 1.03 per eV per atom. So large a change may come from a sharp peak, and is then unreliable."]}, "run_times": {"this_property": ["Our DFT code, r²SCAN single point with Bader charges (10 atoms, 480 k-points, spin-polarised): 46 s on 16 vCPUs (AMD EPYC)."]}}